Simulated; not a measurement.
{"formula": "Sr(SH)Cl", "space_group": "C2/m", "property": "band gap", "method": {"name": "HSE06, without phonons or spin–orbit coupling, but for the values that name the coupling", "program": "dft", "known_error": "In our tests on crystals other than halides to which it gave 4 to 6 eV, HSE06 missed 14 measured band gaps by 0.4 eV on average, nearly always too narrow, and 28 edges of absorption by as much, either way."}, "notes": ["Coordinates of k are in the reciprocal axes of the conventional cell."], "values": {"band_gap_eV": 5.06, "gap_type": "indirect", "valence_top_at": "zone-boundary point k = (1, 0, 0)", "conduction_bottom_at": "Γ", "least_direct_gap_eV": 5.12, "least_direct_gap_at": "Γ", "band_gap_with_spin_orbit_eV": 5.06}, "structure": {"cell": {"a": 11.833, "b": 4.501, "c": 7.897, "beta": 103.2}, "sites": [["Sr", "4i", 0.2279, 0, 0.2342], ["H", "4i", 0.4842, 0, 0.6386], ["S", "4i", 0.3681, 0, 0.6029], ["Cl", "4i", 0.1334, 0, 0.8614]], "relaxed_in": "r²SCAN+rVV10", "starting_structure": "a calculated one, made by putting other elements into a structure from the Materials Project or the Crystallography Open Database and relaxing it with the learned potential PET-OMat"}, "ground_state": {"method": "r²SCAN+rVV10", "program": "dft", "energy_above_hull_meV_per_atom": 72, "band_gap_eV": 4.37, "magnetic_order": "none"}, "notes_on_the_results": {"notes": ["Spin–orbit coupling doesn't change the gap in r²SCAN on this structure, and so is taken not to change HSE06's."]}, "run_times": {"this_property": ["HSE06 single point with band energies (8 atoms, 30 k-points, bands at 4 k-points): 11 s on 16 vCPUs (Intel Xeon).", "r²SCAN single point, 2 runs (8 atoms): 8 s (50 k-points) and 12 s (192 k-points) on 4 vCPUs (Intel Xeon).", "r²SCAN single point with band energies, 2 runs (8 atoms, 50 k-points): 9 s (bands at 19 k-points) and 17 s (bands at 86 k-points) on 4 vCPUs (Intel Xeon).", "r²SCAN+SOC single point with band energies (8 atoms, 50 k-points, with a search for the band edges over many further k-points): 10 s on 16 vCPUs (Intel Xeon).", "Together these used 8.7 vCPU-minutes.", "Of these, the runs added for a study of the band edges with spin–orbit coupling (methods run: r²SCAN, r²SCAN+SOC) used 5.7 vCPU-minutes.", "A calculation may also rest on runs that weren't added for it."]}}